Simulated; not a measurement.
{"material": "amorphous Hf₈₀Y₁₁Mg₉ oxide", "family": "amorphous high-κ oxides", "design": {"base": "Hf", "second": "Y", "second_percent": 11, "third": "Mg", "third_percent": 9, "fourth": null, "fourth_percent": 0, "nitrogen": 0}, "nominal_atomic_percent": {"Hf": 28.02, "Mg": 3.15, "O": 64.97, "Y": 3.85}, "method": "One cell of this glass, which learned potentials quenched from the melt and DFT then relaxed. One cell's values scatter about the glass's. Springs kept the hot anions from pairing. So fast a quench leaves more disorder than a real glass has, and the composition may really crystallise or unmix. VASP then calculated the cells in r²SCAN+rVV10 at one k-point, without spin. A cell counts as relaxed if no force is over 0.15 eV/Å. A learned potential proposes how the ions follow a strain or a field, and directions in which it slides are pinned. That can leave one cell's modulus a fifth too high. The moduli are Voigt's averages, an upper bound. Neighbours are counted within 1.32 times the cation's usual distance to its three nearest anions, and their means are over the cations. The mean bond length averages each kind of bond's median. The formation energy is from the elements' crystals and molecules, whose runs had their own cutoff and k-meshes, with no correction. The electrons' responses are plain r²SCAN's. The spectrum is of independent electrons on a finer mesh, with the empty bands raised by HSE06's shift. Tauc's line is fitted where α is 30,000 to 200,000 per cm, and no gap is given where it ends well below the cells' lowest transitions. The index is at 633 nm, from ε∞ in a finite field, with that spectrum's dispersion.", "check_against_measurements": {"summary": "Against measurements on dense films and bulk glasses of oxides and oxynitrides, this method's mean error, and its root-mean-square error in a change, were: density 1% low and 5% (45 cases); Young's modulus 18% low and 21% (29 cases); index 1% high and 3% (34 cases); dielectric constant κ 3% low and 37% (76 cases); Tauc gap 13% low and 23% (31 cases, and 1 with no value). Over amorphous materials of all sorts, they were 1% high and 2% for 50 bond lengths, and 1% high and 13% for 53 coordination numbers. No formation energy or thermal conductivity was compared.", "properties": {"density": {"bar": "met", "least_change_taken_as_resolved": "12%"}, "Young's modulus": {"bar": "missed, with an error in a change of 21% (23% among films), against a bar of 11% and 64% for predicting no change", "least_change_taken_as_resolved": "26%"}, "refractive index": {"bar": "missed, with an error in a change of 4.1% among films, against a bar of 3.5% and 19% for predicting no change", "least_change_taken_as_resolved": "7%"}, "dielectric constant κ": {"bar": "missed, with an error in a change of 37% (45% among films), against a bar of 15% and 90% for predicting no change", "least_change_taken_as_resolved": "57%"}, "Tauc gap": {"bar": "missed, with an error in a change of 23%, against a bar of 9% and 39% for predicting no change", "least_change_taken_as_resolved": "26%"}, "mean bond length": {"bar": "missed, with an error in a change of 2.7% among films, against a bar of 2% and 22% for predicting no change", "least_change_taken_as_resolved": "4%"}, "mean coordination number": {"bar": "missed, with an error in a change of 13% (15% among films), against a bar of 10% and 69% for predicting no change", "least_change_taken_as_resolved": "17%"}}}, "atoms_in_the_cell": {"Hf": 28, "Mg": 3, "O": 65, "Y": 4}, "density_g_per_cm3": 8.376, "youngs_modulus_gpa": 124.457, "mean_coordination": 6.086, "mean_bond_length_angstrom": 2.11, "formation_energy_ev_per_atom": -3.677, "static_dielectric_constant": 17.628, "refractive_index": 2.031, "tauc_gap_ev": 5.611, "bulk_modulus_gpa": 106.539, "shear_modulus_gpa": 47.674, "electronic_dielectric_constant": 4.011, "hse06_gap_between_levels_at_gamma_ev": 5.188, "failures": [], "structure_from_the_learned_potential": {"cubic_cell_side_angstrom": 10.869, "positions_angstrom": {"Hf": [[6.739, 7.747, 7.147], [7.512, 7.27, 10.308], [6.839, 10.815, 4.952], [9.354, 7.402, 5.089], [7.427, 4.435, 0.98], [8.255, 4.813, 7.951], [1.642, 1.578, 2.878], [1.617, 10.755, 8.812], [0.473, 2.607, 6.597], [4.339, 7.715, 4.138], [7.578, 2.0, 9.728], [3.116, 8.276, 7.081], [9.714, 10.504, 10.429], [6.661, 5.289, 4.441], [5.515, 9.826, 1.929], [2.59, 2.9, 8.658], [2.518, 6.921, 9.746], [3.093, 0.331, 5.483], [10.491, 10.049, 3.767], [4.367, 6.113, 1.518], [4.623, 1.508, 0.067], [1.568, 5.645, 6.214], [5.147, 2.679, 3.231], [9.24, 10.526, 7.035], [10.167, 7.593, 1.554], [10.467, 4.606, 3.571], [2.433, 3.682, 0.907], [8.745, 1.781, 2.638]], "Mg": [[10.56, 7.682, 8.832], [8.514, 2.58, 5.736], [5.123, 4.973, 9.02]], "O": [[3.12, 6.735, 5.668], [10.606, 0.899, 2.489], [10.279, 0.989, 6.026], [3.644, 9.206, 5.317], [5.017, 8.783, 7.506], [2.702, 1.605, 1.219], [3.828, 6.474, 8.407], [4.179, 10.383, 0.375], [5.101, 3.925, 4.788], [5.985, 0.717, 9.638], [0.634, 7.337, 10.632], [5.727, 6.558, 2.967], [8.619, 10.864, 3.773], [4.191, 4.029, 1.999], [8.563, 3.866, 10.016], [10.47, 9.647, 8.526], [3.819, 9.18, 2.643], [0.141, 6.339, 4.952], [1.293, 7.097, 7.724], [0.571, 9.037, 2.231], [1.176, 3.584, 10.24], [5.89, 6.897, 5.485], [9.138, 8.677, 0.087], [7.785, 9.246, 6.114], [1.48, 0.031, 4.219], [2.734, 8.95, 9.213], [3.395, 1.765, 3.89], [0.062, 5.814, 1.979], [3.26, 0.986, 9.249], [3.13, 6.72, 2.905], [3.845, 7.697, 0.234], [5.088, 0.72, 5.699], [1.401, 4.252, 7.642], [9.542, 2.89, 4.138], [6.964, 1.807, 3.977], [2.099, 10.082, 6.983], [1.133, 3.459, 2.489], [2.735, 5.531, 0.304], [6.692, 6.183, 8.548], [9.311, 6.212, 9.196], [0.948, 3.97, 5.087], [8.662, 5.689, 4.038], [4.153, 3.766, 7.778], [9.25, 3.659, 1.707], [3.86, 3.293, 10.275], [8.841, 0.629, 8.888], [10.304, 9.166, 5.613], [9.294, 8.292, 3.262], [2.504, 1.922, 6.592], [0.811, 10.57, 10.714], [9.618, 3.542, 7.162], [6.378, 8.658, 0.502], [6.391, 2.793, 0.349], [7.319, 4.19, 6.075], [7.32, 8.716, 8.871], [5.458, 0.987, 1.965], [6.775, 3.339, 8.416], [7.667, 0.991, 6.538], [0.766, 1.653, 8.417], [8.497, 6.634, 6.719], [8.584, 1.002, 0.612], [6.755, 4.036, 2.778], [6.072, 9.353, 3.798], [6.045, 5.734, 0.112], [8.562, 6.239, 0.892]], "Y": [[10.363, 4.862, 10.783], [2.374, 9.233, 0.992], [5.568, 2.756, 6.614], [5.202, 9.48, 9.554]]}}, "structure_relaxed_by_dft": {"cubic_cell_side_angstrom": 10.863, "positions_angstrom": {"Hf": [[6.734, 7.738, 7.141], [7.516, 7.264, 10.297], [6.84, 10.811, 4.954], [9.353, 7.386, 5.088], [7.43, 4.43, 0.97], [8.239, 4.804, 7.943], [1.642, 1.58, 2.875], [1.611, 10.75, 8.805], [0.463, 2.598, 6.576], [4.344, 7.715, 4.143], [7.576, 1.993, 9.722], [3.098, 8.274, 7.08], [9.716, 10.502, 10.43], [6.654, 5.285, 4.434], [5.523, 9.817, 1.933], [2.577, 2.898, 8.658], [2.498, 6.925, 9.752], [3.089, 0.328, 5.475], [10.485, 10.044, 3.772], [4.379, 6.123, 1.51], [4.625, 1.511, 0.066], [1.593, 5.621, 6.206], [5.146, 2.685, 3.223], [9.232, 10.513, 7.037], [10.155, 7.593, 1.552], [10.466, 4.601, 3.567], [2.44, 3.691, 0.906], [8.743, 1.778, 2.64]], "Mg": [[10.555, 7.667, 8.798], [8.487, 2.588, 5.726], [5.101, 4.986, 9.023]], "O": [[3.13, 6.741, 5.666], [10.597, 0.898, 2.501], [10.278, 0.968, 6.014], [3.658, 9.207, 5.326], [5.007, 8.745, 7.515], [2.721, 1.61, 1.223], [3.806, 6.46, 8.408], [4.197, 10.377, 0.385], [5.095, 3.926, 4.781], [5.981, 0.72, 9.615], [0.598, 7.287, 10.604], [5.733, 6.578, 2.957], [8.605, 10.858, 3.77], [4.195, 4.038, 1.992], [8.553, 3.864, 10.013], [10.472, 9.642, 8.532], [3.819, 9.19, 2.655], [0.143, 6.314, 4.967], [1.292, 7.086, 7.705], [0.565, 9.043, 2.218], [1.179, 3.585, 10.233], [5.896, 6.895, 5.475], [9.123, 8.682, 0.097], [7.772, 9.238, 6.113], [1.481, 0.026, 4.214], [2.717, 8.95, 9.21], [3.395, 1.759, 3.886], [0.058, 5.818, 1.986], [3.254, 0.986, 9.254], [3.138, 6.726, 2.901], [3.835, 7.706, 0.236], [5.088, 0.723, 5.693], [1.384, 4.239, 7.629], [9.552, 2.883, 4.147], [6.969, 1.825, 3.991], [2.099, 10.084, 6.976], [1.126, 3.456, 2.474], [2.737, 5.54, 0.311], [6.674, 6.174, 8.536], [9.284, 6.217, 9.187], [0.976, 3.954, 5.07], [8.658, 5.679, 4.036], [4.139, 3.779, 7.78], [9.245, 3.667, 1.72], [3.858, 3.292, 10.274], [8.843, 0.627, 8.887], [10.292, 9.15, 5.618], [9.301, 8.284, 3.267], [2.508, 1.918, 6.593], [0.817, 10.572, 10.713], [9.606, 3.537, 7.146], [6.377, 8.645, 0.497], [6.387, 2.785, 0.353], [7.301, 4.2, 6.077], [7.328, 8.712, 8.858], [5.478, 0.985, 1.973], [6.773, 3.319, 8.402], [7.673, 0.983, 6.54], [0.765, 1.655, 8.402], [8.495, 6.622, 6.721], [8.584, 1.011, 0.613], [6.745, 4.044, 2.771], [6.069, 9.348, 3.805], [6.046, 5.732, 0.108], [8.562, 6.233, 0.889]], "Y": [[10.361, 4.873, 10.78], [2.385, 9.247, 1.006], [5.539, 2.754, 6.613], [5.206, 9.477, 9.547]]}}, "run_times": ["melt and quench on the learned potential PET-MAD-S 1.6 (with VASP's single points, to correct its pressure), 6 runs (100 atoms): 5,069 to 8,633 s each on 4 vCPUs (AMD EPYC).", "r²SCAN+rVV10 relaxation in VASP, 6 runs (100 atoms): 378 to 617 s each on 16 vCPUs (AMD EPYC, Intel Xeon).", "r²SCAN response to a field in VASP, 4 runs (100 atoms): 1,768 to 2,447 s each on 16 vCPUs (AMD EPYC, Intel Xeon).", "r²SCAN+rVV10 force constants in VASP, 4 runs (100 atoms): 611 to 1,098 s each on 16 vCPUs (AMD EPYC).", "r²SCAN+rVV10 elastic constants in VASP, 6 runs (100 atoms): 867 to 2,503 s each on 16 vCPUs (AMD EPYC, Intel Xeon).", "HSE06 levels in VASP, 4 runs (100 atoms): 309 to 402 s each on 16 vCPUs (AMD EPYC, Intel Xeon).", "r²SCAN optical spectrum in VASP, 4 runs (100 atoms): 569 to 1,016 s each on 16 vCPUs (AMD EPYC, Intel Xeon)."]}